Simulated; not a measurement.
{"formula": "Hf4Co2Al5", "space_group": "P2/m", "property": "plasma frequency and Fermi velocity", "method": {"name": "r²SCAN", "program": "The DFT code and BoltzTraP2 26.3.1", "known_error": "In our tests on 28 metals, its plasma frequencies missed the measured ones by 13% in the median and were mostly too high, most of all in the magnets Fe and FeSn, at 1.7 and 2.6 times the measured."}, "notes": ["BoltzTraP2 interpolated the bands from 2983 irreducible k-points. The sums over the Fermi surface are at 300 K, without spin–orbit coupling. The plasma frequency is Drude's, unscreened. All electrons are taken to have one mean free path λ, which isn't calculated. Correlations that make electrons heavier are left out.", "These are the figures of the magnetic order that is given, and can change much with that order.", "The remaining notes are on the crystal's structure and ground state.", "r²SCAN puts the magnetic metals Cr, Fe and Co too low in energy beside many of their compounds, so one that has been made can seem unstable, most of all where that element is among its competing phases.", "r²SCAN can give a metal moments that are too large, or that the real one lacks, and can choose the wrong order."], "structure": {"cell": {"a": 6.941, "b": 3.143, "c": 8.733, "beta": 94.25}, "sites": [["Hf", "2m", 0.2758, 0, 0.5563], ["Hf", "2m", 0.3287, 0, 0.1358], ["Co", "2n", 0.4275, 0.5, 0.3587], ["Al", "1b", 0, 0.5, 0], ["Al", "2n", 0.0491, 0.5, 0.3155], ["Al", "2n", 0.3205, 0.5, 0.8461]], "relaxed_in": "r²SCAN", "starting_structure": "a calculated one from the Alexandria database"}, "values": {"plasma_frequency_eV": 2.71, "rms_fermi_velocity_1e5_m_per_s": 3.7, "resistivity_times_mean_free_path_1e-16_ohm_m2": 26.4, "lowest_plasma_frequency_eV": 1.96, "highest_plasma_frequency_eV": 3.68, "resistivity_times_mean_free_path_along_best_axis_1e-16_ohm_m2": 15.2, "resistivity_times_mean_free_path_along_worst_axis_1e-16_ohm_m2": 47.3}, "ground_state": {"method": "r²SCAN", "program": "dft", "energy_above_hull_meV_per_atom": 109, "magnetic_order": "antiferromagnetic"}, "notes_on_the_results": {"notes": ["The plasma frequency is 3.68 eV along b, 2.16 at 13° from [101] and 1.96 at 23° from a, with a root mean square of 2.71. On their own k-mesh, these sums have 0.36 states per eV and atom at the Fermi level.", "The resistivity times λ is 15.2 × 10⁻¹⁶ Ω m² along b, 37.6 at 12° from [101] and 47.3 at 24° from a, with a harmonic mean of 26.4."]}, "run_times": {"this_property": ["r²SCAN single point with band energies, 17 runs (22 atoms, 240 k-points, spin-polarised): from 41 s (bands at 61 k-points) to 5.9 min (bands at 427 k-points) on 16 vCPUs, summing to 38 min.", "BoltzTraP2, band interpolation and Boltzmann transport, 5 runs (22 atoms, 22 bands): from 4 s (61 irreducible k-points) to 48 s (2,983 irreducible k-points) on 4 vCPUs (Intel Xeon), summing to 70 s.", "Together these used 10 vCPU-hours."]}}